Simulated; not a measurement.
{"formula": "CuGa2AsSe2", "space_group": "Cmc2_1", "property": "band gap", "method": {"name": "HSE06, without phonons or spin–orbit coupling, but for the values that name the coupling", "program": "dft", "known_error": "In our tests on 80 compounds of Cu or Ag, HSE06 missed the measured gap by 0.35 eV on average, and was usually too narrow."}, "notes": ["Coordinates of k are in the reciprocal axes of the conventional cell."], "values": {"band_gap_eV": 0.86, "gap_type": "indirect", "valence_top_at": "zone-boundary point k = (1, 0, 0)", "conduction_bottom_at": "Γ", "least_direct_gap_eV": 0.9, "least_direct_gap_at": "Γ", "band_gap_with_spin_orbit_eV": 0.86}, "structure": {"cell": {"a": 11.905, "b": 6.869, "c": 6.599}, "sites": [["Cu", "4a", 0, 0.1682, 0], ["Ga", "8b", 0.1553, 0.3238, 0.4846], ["As", "4a", 0, 0.1472, 0.3544], ["Se", "8b", 0.1669, 0.3335, 0.8659]], "relaxed_in": "r²SCAN", "starting_structure": "a calculated one from the Alexandria database"}, "ground_state": {"method": "r²SCAN", "program": "dft", "energy_above_hull_meV_per_atom": 99, "band_gap_eV": 0.38, "magnetic_order": "none"}, "notes_on_the_results": {"notes": ["Spin–orbit coupling doesn't change the gap in r²SCAN on this structure, and so is taken not to change HSE06's."]}, "run_times": {"this_property": ["HSE06 single point with band energies (12 atoms, 64 k-points, bands at 1 k-point): 72 s on 16 vCPUs (AMD EPYC).", "HSE06 single point (12 atoms, 64 k-points): 2.0 min on 16 vCPUs (AMD EPYC).", "r²SCAN+SOC single point with band energies (12 atoms, 72 k-points, with a search for the band edges over many further k-points): 77 s on 16 vCPUs (AMD EPYC).", "Together these used 72 vCPU-minutes.", "Of these, the runs added for a study of the band edges with spin–orbit coupling (methods run: r²SCAN+SOC) used 21 vCPU-minutes.", "A calculation may also rest on runs that weren't added for it."]}}